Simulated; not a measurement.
{"material": "amorphous Hf₃₆Al₃₅Zr₂₉ oxynitride with 38% N", "nominal_atomic_percent": {"Al": 13.81, "Hf": 14.21, "N": 23.0, "O": 37.53, "Zr": 11.45}, "how_its_cells_were_made": "The learned potential PET-MAD-S 1.6 cooled 6 melts of about 101 atoms (starting temperature 4200 to 4500 K) at 93 to 99 K/ps, with its pressure corrected to DFT's, to 45% of their starting temperature, and then to 300 K in a few ps. VASP, in r²SCAN+rVV10 without spin, then relaxed each glass's atoms and volume at 0 K. Springs kept the hot anions from pairing. So fast a quench leaves more disorder than a real glass has, and the composition may really crystallise or unmix.", "cell": "Number 1 of 6. One cell's values scatter about the glass's.", "atoms_in_the_cell": {"Al": 14, "Hf": 15, "N": 24, "O": 39, "Zr": 12}, "structure": {"method": "A learned potential's quench, last relaxed in r²SCAN+rVV10 by our DFT code.", "cubic_cell_side_angstrom": 10.801, "positions_angstrom": {"Al": [[6.72, 6.6, 8.11], [3.89, 0.87, 7.08], [5.92, 7.06, 4.11], [10.13, 0.97, 6.25], [3.45, 8.53, 10.04], [9.07, 1.82, 3.46], [10.46, 4.47, 4.02], [2.95, 10.77, 0.98], [8.55, 6.48, 5.26], [8.23, 7.41, 10.57], [6.38, 8.93, 5.94], [0.44, 9.13, 10.75], [0.65, 9.63, 2.76], [2.48, 4.27, 3.3]], "Hf": [[6.24, 3.76, 3.49], [2.13, 6.66, 1.75], [7.08, 1.14, 6.37], [0.52, 1.84, 1.34], [5.39, 0.73, 3.52], [1.8, 1.81, 4.69], [2.99, 9.45, 4.41], [1.16, 6.85, 5.08], [0.12, 4.37, 10.11], [1.24, 4.0, 6.93], [8.34, 10.29, 1.09], [8.8, 2.21, 9.2], [1.5, 1.49, 9.17], [9.06, 9.41, 4.97], [5.83, 0.46, 9.7]], "N": [[3.63, 5.05, 2.11], [10.64, 2.2, 10.24], [2.33, 8.33, 6.17], [3.89, 10.37, 2.66], [2.77, 3.59, 5.0], [6.66, 10.68, 2.21], [2.45, 1.61, 0.17], [9.6, 9.27, 2.88], [1.03, 5.53, 3.32], [10.1, 7.51, 4.99], [7.92, 0.35, 9.96], [10.43, 9.98, 6.48], [9.37, 5.78, 10.17], [1.1, 10.41, 1.17], [2.9, 5.45, 6.82], [5.97, 2.48, 5.13], [4.33, 10.05, 10.61], [0.83, 2.0, 6.48], [3.71, 7.58, 0.77], [8.75, 0.86, 4.96], [5.3, 2.19, 10.41], [4.25, 4.59, 10.26], [1.73, 8.14, 3.43], [7.42, 7.87, 4.79]], "O": [[8.96, 1.07, 7.57], [8.03, 7.74, 8.78], [7.81, 3.51, 10.4], [9.91, 3.87, 8.27], [1.67, 5.45, 0.07], [2.61, 0.12, 8.04], [10.32, 3.93, 1.33], [6.55, 6.04, 9.93], [3.38, 0.57, 5.39], [8.41, 6.73, 1.49], [9.45, 8.94, 10.6], [5.64, 5.38, 4.65], [0.43, 7.66, 1.15], [3.96, 2.59, 7.45], [1.75, 8.67, 9.67], [2.06, 2.67, 2.55], [5.45, 0.3, 7.69], [5.53, 5.18, 7.64], [7.75, 9.76, 6.77], [4.69, 8.15, 4.91], [10.61, 2.71, 3.84], [3.75, 7.35, 8.75], [5.83, 7.88, 7.25], [5.7, 7.33, 2.44], [0.84, 5.68, 8.38], [10.45, 8.08, 8.17], [8.92, 5.4, 3.81], [8.06, 5.96, 6.89], [0.02, 5.02, 5.72], [0.15, 10.57, 9.13], [9.51, 1.04, 1.92], [6.47, 4.76, 1.72], [7.02, 8.68, 0.4], [5.99, 10.5, 5.18], [8.01, 3.09, 2.89], [4.98, 2.49, 2.55], [1.84, 3.5, 8.89], [1.27, 10.74, 4.0], [6.96, 2.54, 8.02]], "Zr": [[3.95, 7.18, 6.74], [2.83, 5.51, 9.15], [5.36, 9.12, 1.51], [5.08, 6.0, 0.87], [9.67, 6.2, 8.21], [1.19, 9.34, 7.65], [3.85, 3.03, 0.84], [9.07, 9.71, 8.44], [9.91, 7.26, 2.7], [6.02, 3.84, 9.34], [4.56, 3.94, 6.16], [8.43, 4.66, 1.16]]}}, "density": {"method": "The volume that VASP's r²SCAN+rVV10 gave after the learned potential's quench.", "known_error": "It was 4% from the measured density (root mean square) in 45 oxide glasses and dense films.", "g_per_cm3": 6.73}, "thermal_conductivity": {"method": "Calculated by the harmonic theory of Allen and Feldman, in r²SCAN+rVV10 without spin, by our plane-wave PAW DFT code. That relaxed the cell's atoms again at its volume, to 0.003 eV/Å, and found its force constants by perturbation theory, at 500 eV and Γ. They were interpolated to 4×4×4 wavevectors, with the long-ranged forces of the Born charges. A mode's diffusivity sums its couplings to the others by the heat flux, and we gave that sum's delta function a Gaussian's standard deviation of 1.2 meV, which is four spacings of the lower half of the modes. The modes have Bose–Einstein statistics, and the structure is frozen at every temperature. Anharmonicity, the long free paths of sound waves, any electrons' heat and a film's interfaces are left out.", "known_error": "It usually reads low, and it failed its check on films. For about 55 bulk oxide glasses at room temperature, it gave a median 0.8 of the measured value, and 0.65 to 1.1 for eight in ten. About a quarter of those were measured as diffusivities, which we multiplied by our own heat capacities. For 19 oxide and nitride films the median was 0.8 too, but that range was 0.5 to 1.6, and it predicted the changes between one laboratory's films no better than assuming none. In–Zn and In–Ga–Zn oxides read 0.45 to 0.75, and no oxide of Hf or Zr could be checked. Other temperatures are nearly unchecked, and the cold values can be much lower still, as Si₃N₄'s was at 100 K.", "at_300_k_w_per_m_k": 0.865, "along_x_y_and_z_at_300_k_w_per_m_k": [0.891, 0.859, 0.844], "by_temperature_w_per_m_k": {"100 K": 0.392, "150 K": 0.562, "200 K": 0.694, "250 K": 0.792, "300 K": 0.865, "400 K": 0.958, "500 K": 1.01, "600 K": 1.04}}, "dielectric_response": {"method": "Perturbation theory in r²SCAN+rVV10 by our DFT code, on a shifted 2×2×2 mesh, with the ions' part from the harmonic modes at Γ. One soft mode can dominate that part in a cell.", "known_error": "These weren't themselves checked against measurements. In 356 oxide cells both constants were a median 2% above those of a method in VASP, whose static constant erred by about 25% against measured oxides. That one was 1.6 to 1.8 times too high for five of nine films with much La or Zr, and only 0.4 to 0.6 of the four highest measured constants, those of Nb₂O₅, SrTa₂O₆, LaLuO₃ and a bismuth borate.", "electronic_dielectric_constant": 5.12, "static_dielectric_constant": 22.7, "mean_born_charges_e": {"Al": 2.96, "Hf": 4.7, "N": -3.02, "O": -2.5, "Zr": 4.84}}, "run_times": ["r²SCAN+rVV10 relaxation, perturbation theory with a field and Allen–Feldman sums in our DFT code (104 atoms): 783 s on 16 vCPUs (AMD EPYC)."]}